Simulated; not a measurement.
{"formula": "CaPdCuAs2", "space_group": "I-4m2", "property": "relaxed structure and formation energy", "method": {"name": "r²SCAN", "program": "dft", "known_error": "On compounds other than oxides and halides in our tests, it missed measured formation enthalpies by 0.06 eV per atom and volumes by 1.6% on average. Its competing phases and elements may have used any of our builds. Put on one zero, their energies agreed within 0.13 meV per atom in nine of ten, but about one magnetic run in fifty ended in another state."}, "notes": ["A learned potential took the relaxation's first steps, and DFT finished it. No distortion of lower symmetry was looked for, except any that an order of spins or orbitals brings, so the crystal may be unstable against one.", "The hull is built from a list of measured and predicted phases of these elements, in the same method. Most of those were relaxed by a learned potential and then loosely by DFT, which in a few left the potential's cell as it was.", "In our tests the cohesive energies of 22 transition metals missed by 0.4 eV per atom on average, and a compound carries its elements' errors in proportion.", "The states at the Fermi level are averaged over about 0.1 eV.", "Our list of phases has no other structure of this formula, so none was compared."], "values": {"formation_energy_eV_per_atom": -0.683, "energy_above_hull_meV_per_atom": 40, "cohesive_energy_eV_per_atom": 3.85, "band_gap_eV": 0.0, "states_at_fermi_level_per_eV_per_atom": 0.24, "unenhanced_sommerfeld_coefficient_mJ_per_K2_per_mol_of_atoms": 0.56, "density_g_per_cm3": 6.54, "volume_Å3_per_atom": 18.27, "magnetic_order": "none", "dimensions_of_bonding": 3, "is_polar": false, "nearest_neighbours_Å": {"As–As": 2.48, "Cu–As": 2.5, "Pd–As": 2.5, "Ca–As": 3.21}, "neighbours": {"Ca": "8 As at 3.21 Å", "Pd": "4 As at 2.50 Å and 4 Cu at 2.96 Å [PdAs₄ tetrahedron]", "Cu": "4 As at 2.50 Å and 4 Pd at 2.96 Å [CuAs₄ tetrahedron]", "As": "1 As at 2.48 Å, 2 Pd at 2.50 Å, 2 Cu at 2.50 Å and 4 Ca at 3.21 Å"}, "shortest_distances_of_other_pairs_Å": {"Ca–Pd": 3.35, "Ca–Cu": 3.35}, "lowest_mixture_of_other_formulas": [{"formula": "CaCuAs", "space_group": "P6_3/mmc", "share_of_atoms": 0.48, "formation_energy_eV_per_atom": -0.946, "structure_is_from": "the Materials Project"}, {"formula": "PdAs2", "space_group": "Pa-3", "share_of_atoms": 0.24, "formation_energy_eV_per_atom": -0.345, "structure_is_from": "the Materials Project"}, {"formula": "CaPd3As2", "space_group": "C2/m", "share_of_atoms": 0.24, "formation_energy_eV_per_atom": -0.775, "structure_is_from": "Alexandria"}, {"formula": "Cu", "share_of_atoms": 0.04}], "energy_above_that_mixture_meV_per_atom": 40}, "structure": {"cell": {"a": 4.18, "c": 10.459}, "sites": [["Ca", "2a", 0, 0, 0], ["Pd", "2c", 0, 0.5, 0.25], ["Cu", "2d", 0, 0.5, 0.75], ["As", "4e", 0, 0, 0.3813]], "relaxed_in": "r²SCAN", "before_relaxation": {"source": "a calculated one from the Alexandria database", "space_group": "I-4m2", "cell": {"a": 4.24, "c": 10.509}, "sites": [["Ca", "2a", 0, 0, 0], ["Pd", "2c", 0, 0.5, 0.25], ["Cu", "2d", 0, 0.5, 0.75], ["As", "4e", 0, 0, 0.3796]]}}, "notes_on_the_results": {"notes": ["Through its 8 As, Ca shares faces with 4 Ca, edges with 4 Ca, 4 Pd and 4 Cu, and corners with 8 Pd and 8 Cu. Through its 4 As, Pd shares edges with 4 Ca and 4 Cu, and corners with 8 Ca and 4 Pd (Pd–As–Pd 113°). Through its 4 As, Cu shares edges with 4 Ca and 4 Pd, and corners with 8 Ca and 4 Cu (Cu–As–Cu 113°).", "The formation energy is relative to fcc Ca, fcc Pd (ferromagnetic in r²SCAN, unlike the real metal; the moments lower that metal by about 10 meV per Pd atom), fcc Cu and black As (not its usual form).", "No lower state came from starting with parallel spins."]}, "run_times": {"relaxation_and_ground_state": ["The learned potential PET-MAD, first guess at the structure, which DFT may not use (5 atoms): 13 s on 4 vCPUs (AMD EPYC).", "r²SCAN single point, 5 runs (5 atoms): from 6 s (128 k-points, spin-polarised) to 13 s (400 k-points, spin-polarised, light settings) on 4 vCPUs (AMD EPYC), summing to 48 s.", "r²SCAN relaxation, 2 runs (5 atoms): 11 s (400 k-points, 5 steps) and 19 s (972 k-points, 4 steps) on 4 vCPUs (AMD EPYC).", "r²SCAN single point with band energies (5 atoms, 512 k-points, bands at 210 k-points): 27 s on 4 vCPUs (AMD EPYC).", "Together these used 7.9 vCPU-minutes."]}}